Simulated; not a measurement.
{"material": "monolayer PdS₂ on NiSi₂(111)", "family": "contacts to monolayer semiconductors", "design": {"channel": "PdS2", "contact": "NiSi2", "face": null}, "system": "monolayer PdS₂ on NiSi₂(111)", "channel": "PdS₂", "contact": "NiSi₂", "contact_structure": "fluorite", "contact_face": "(111)", "method": "One unstrained sheet on a slab of the contact, relaxed in r²SCAN+rVV10 by our DFT code, with 0.1 eV of Gaussian smearing, from a structure that the learned potential PET-MAD had chosen and relaxed. The free sheet's HSE06 band edges, with spin–orbit shifts from r²SCAN in VASP, are placed by the electrostatic potential at the sheet's innermost atoms. The values are the cells' weighted mean.", "check_against_measurements": {"summary": "Against published spectra of 18 monolayers on clean conductors (such as those of Bruix et al.), hole barriers were 0.20 eV off (root mean square, and 0.64 at worst), and the change from one channel to another 0.13 eV off, while three monolayer transistors' electron barriers (Xing et al. and Liu et al.) were 0.16 to 0.63 eV under the calculated ones. The change from one contact to another is much less sure: in those spectra it was 0.23 eV off, no better than predicting no change (0.20), and in devices, mostly of thicker flakes that were calculated as one sheet, it was 0.34 eV off against 0.42, a gain that rests on one laboratory's series, with only 5 of 14 large calculated changes measured at half their size or more. One more measured contact gave no result, as its relaxation didn't settle. A later comparison, with one spectrum each of MoSSe, WSSe, PtTe₂, phosphorene, arsenene and PbI₂ (such as that of Sakano et al.), was worse: their hole barriers were 0.38 eV off (0.73 for phosphorene), and a change of channel 0.41 eV, against 0.73 for predicting none. Beyond those, only the dichalcogenides of Mo and W, PtSe₂, InSe and GaSe were compared. The other properties, the metallic compounds and most of the other contacts weren't.", "properties": {"electron barrier": {"bar": "missed, with an error of 0.23 eV in a change of contact in spectra, against 0.20 for predicting no change, though it met the bar in devices and, over all the spectra, for a change of channel", "least_change_taken_as_resolved": "0.45 eV"}, "hole barrier": {"bar": "missed, with an error of 0.23 eV in a change of contact in spectra, against 0.20 for predicting no change, though it met the bar in devices and, over all the spectra, for a change of channel", "least_change_taken_as_resolved": "0.45 eV"}}, "failed": {"a barrier's change between two contacts, against spectra": "an error in a change of 0.23 eV, against a bar of 0.40 and 0.20 for predicting no change, though it beat that against devices"}}, "limits": "This is an ideal, clean and static contact to an undoped sheet, unlike a metal that is evaporated straight onto one. The free sheet's edges are moved rigidly, which leaves out the contact's screening of the gap and the mixing of their states. Barriers read from transistors can be far lower. Only pure Fe, Co and Ni have spin, and no charge density wave is looked for, though a contact's free top layer can relax into one. The sheet can shift one thin slab's work function by up to about 0.3 eV.", "caution": "Some of these results are doubtful; see the notes after them.", "definitions": "The electron barrier is the sheet's conduction edge less the Fermi level, and the hole barrier the Fermi level less its valence edge. The spacing is between the two facing planes of atoms. The work of separation parts the two without letting either relax.", "free_sheet": {"structure": "pentagonal", "lattice_A": [5.407, 5.526], "ionisation_energy_eV": 6.224, "electron_affinity_eV": 3.987}, "values": {"electron_barrier_eV": 0.805, "hole_barrier_eV": 1.432, "work_function_of_slab_underside_eV": 4.69, "vacuum_level_change_on_adding_sheet_eV": 0.225, "rigid_work_of_separation_J_per_m2": 1.493, "spacing_between_outer_planes_A": 2.449}, "cells": [{"contact_thickness": "9 planes", "contact_strains": [0.0198, -0.0243], "area_A2": 149.4, "weight": 0.5, "values": {"electron_barrier_eV": 0.859, "hole_barrier_eV": 1.378, "work_function_of_slab_underside_eV": 4.706, "vacuum_level_change_on_adding_sheet_eV": 0.2, "rigid_work_of_separation_J_per_m2": 1.475, "spacing_between_outer_planes_A": 2.454}, "largest_force_eV_per_A": 0.034, "structure_from_learned_potential": {"cell_A": [[5.407, 5.526, 0.0], [-16.221, 11.052, 0.0], [0.0, 0.0, 25.762]], "symbols": ["S", "S", "Pd", "Pd", "S", "S", "S", "S", "Pd", "Pd", "S", "S", "S", "S", "Pd", "Pd", "S", "S", "S", "S", "Pd", "Pd", "S", "S", "S", "S", "Pd", "Pd", "S", "S", "Si", "Si", "Si", "Si", "Si", "Si", "Si", "Si", "Si", "Si", "Si", "Si", "Ni", "Ni", "Ni", "Ni", "Ni", "Ni", "Ni", "Ni", "Ni", "Ni", "Ni", "Ni", "Si", "Si", "Si", "Si", "Si", "Si", "Si", "Si", "Si", "Si", "Si", "Si", "Si", "Si", "Si", "Si", "Si", "Si", "Si", "Si", "Si", "Si", "Si", "Si", "Ni", "Ni", "Ni", "Ni", "Ni", "Ni", "Ni", "Ni", "Ni", "Ni", "Ni", "Ni", "Si", "Si", "Si", "Si", "Si", "Si", "Si", "Si", "Si", "Si", "Si", "Si", "Si", "Si", "Si", "Si", "Si", "Si", "Si", "Si", "Si", "Si", "Si", "Si", "Ni", "Ni", "Ni", "Ni", "Ni", "Ni", "Ni", "Ni", "Ni", "Ni", "Ni", "Ni", "Si", "Si", "Si", "Si", "Si", "Si", "Si", "Si", "Si", "Si", "Si", "Si"], "positions_A": [[-11.849, 17.337, 18.746], [-10.314, 20.159, 18.559], [-9.694, 17.959, 18.075], [-6.92, 20.682, 18.042], [-9.036, 21.174, 17.276], [-7.652, 18.658, 17.245], [-6.456, 11.818, 18.445], [-4.824, 14.6, 18.212], [-4.232, 12.384, 18.002], [-1.494, 15.098, 17.911], [-3.538, 15.61, 16.913], [-2.035, 12.892, 17.489], [-6.293, 17.277, 17.964], [-4.723, 19.968, 18.413], [-4.225, 17.967, 17.182], [-1.518, 20.704, 17.269], [-3.803, 21.392, 17.268], [-1.937, 18.424, 16.899], [-0.927, 6.214, 18.039], [0.722, 8.956, 18.205], [1.238, 6.825, 17.436], [3.917, 9.574, 17.39], [1.661, 10.309, 16.933], [3.491, 7.296, 17.137], [-0.905, 11.703, 18.762], [0.601, 14.496, 18.757], [1.136, 12.389, 17.852], [3.922, 15.139, 17.937], [1.73, 15.743, 17.504], [3.242, 13.098, 17.071], [-9.926, 12.889, 14.752], [-6.354, 12.072, 14.747], [-12.582, 10.138, 14.762], [-9.003, 9.272, 14.716], [-5.416, 8.315, 14.724], [-1.82, 7.412, 14.715], [1.76, 6.499, 14.786], [-8.117, 5.557, 14.741], [-4.468, 4.631, 14.696], [-0.922, 3.736, 14.814], [2.716, 2.742, 14.758], [0.004, 0.014, 14.715], [-11.07, 8.611, 13.91], [-7.531, 7.688, 13.942], [-8.386, 11.362, 13.861], [-4.845, 10.461, 13.978], [-1.182, 9.532, 13.951], [-3.005, 3.047, 13.895], [0.599, 2.155, 13.977], [-3.908, 6.762, 13.909], [-0.332, 5.849, 13.941], [3.286, 4.894, 13.972], [-9.311, 15.013, 13.899], [-12.018, 12.254, 13.895], [-10.492, 10.732, 13.229], [-6.895, 9.785, 13.214], [-7.784, 13.491, 13.234], [-9.602, 7.012, 13.203], [-6.02, 6.141, 13.223], [-2.398, 5.17, 13.231], [1.184, 4.28, 13.244], [-3.314, 8.913, 13.247], [0.309, 7.947, 13.217], [-1.494, 1.494, 13.235], [-14.124, 11.625, 13.242], [-11.417, 14.394, 13.233], [-9.312, 15.043, 11.641], [-11.114, 8.596, 11.641], [-12.016, 12.28, 11.641], [-8.411, 11.359, 11.641], [-4.806, 10.438, 11.641], [-1.202, 9.517, 11.641], [-3.004, 3.07, 11.641], [-7.51, 7.675, 11.641], [-3.905, 6.754, 11.641], [-0.3, 5.833, 11.641], [3.304, 4.912, 11.641], [0.601, 2.149, 11.641], [-10.514, 10.745, 10.857], [-6.909, 9.824, 10.857], [-7.81, 13.508, 10.857], [-9.612, 7.061, 10.857], [-6.008, 6.14, 10.857], [-2.403, 5.219, 10.857], [1.202, 4.298, 10.857], [-3.304, 8.903, 10.857], [0.3, 7.982, 10.857], [-1.502, 1.535, 10.857], [-14.118, 11.666, 10.857], [-11.415, 14.429, 10.857], [-9.913, 12.894, 10.07], [-6.308, 11.973, 10.07], [-12.616, 10.131, 10.07], [-9.012, 9.21, 10.07], [-5.407, 8.289, 10.07], [-1.802, 7.368, 10.07], [1.802, 6.447, 10.07], [-8.11, 5.526, 10.07], [-4.506, 4.605, 10.07], [-0.901, 3.684, 10.07], [2.704, 2.763, 10.07], [0.0, 0.0, 10.07], [-14.118, 11.666, 8.494], [-10.514, 10.745, 8.494], [-11.415, 14.429, 8.494], [-7.81, 13.508, 8.494], [-9.612, 7.061, 8.494], [-6.008, 6.14, 8.494], [-2.403, 5.219, 8.494], [-6.909, 9.824, 8.494], [-3.304, 8.903, 8.494], [0.3, 7.982, 8.494], [-1.502, 1.535, 8.494], [1.202, 4.298, 8.494], [-9.913, 12.894, 7.761], [-6.308, 11.973, 7.761], [-12.616, 10.131, 7.761], [-9.012, 9.21, 7.761], [-5.407, 8.289, 7.761], [-1.802, 7.368, 7.761], [1.802, 6.447, 7.761], [-8.11, 5.526, 7.761], [-4.506, 4.605, 7.761], [-0.901, 3.684, 7.761], [2.704, 2.763, 7.761], [0.0, 0.0, 7.761], [-9.312, 15.043, 7.0], [-11.114, 8.596, 7.0], [-12.016, 12.28, 7.0], [-8.411, 11.359, 7.0], [-4.806, 10.438, 7.0], [-1.202, 9.517, 7.0], [-3.004, 3.07, 7.0], [-7.51, 7.675, 7.0], [-3.905, 6.754, 7.0], [-0.3, 5.833, 7.0], [3.304, 4.912, 7.0], [0.601, 2.149, 7.0]]}, "structure_after_dft": {"cell_A": [[5.407, 5.526, 0.0], [-16.221, 11.052, 0.0], [0.0, 0.0, 25.762]], "symbols": ["S", "S", "Pd", "Pd", "S", "S", "S", "S", "Pd", "Pd", "S", "S", "S", "S", "Pd", "Pd", "S", "S", "S", "S", "Pd", "Pd", "S", "S", "S", "S", "Pd", "Pd", "S", "S", "Si", "Si", "Si", "Si", "Si", "Si", "Si", "Si", "Si", "Si", "Si", "Si", "Ni", "Ni", "Ni", "Ni", "Ni", "Ni", "Ni", "Ni", "Ni", "Ni", "Ni", "Ni", "Si", "Si", "Si", "Si", "Si", "Si", "Si", "Si", "Si", "Si", "Si", "Si", "Si", "Si", "Si", "Si", "Si", "Si", "Si", "Si", "Si", "Si", "Si", "Si", "Ni", "Ni", "Ni", "Ni", "Ni", "Ni", "Ni", "Ni", "Ni", "Ni", "Ni", "Ni", "Si", "Si", "Si", "Si", "Si", "Si", "Si", "Si", "Si", "Si", "Si", "Si", "Si", "Si", "Si", "Si", "Si", "Si", "Si", "Si", "Si", "Si", "Si", "Si", "Ni", "Ni", "Ni", "Ni", "Ni", "Ni", "Ni", "Ni", "Ni", "Ni", "Ni", "Ni", "Si", "Si", "Si", "Si", "Si", "Si", "Si", "Si", "Si", "Si", "Si", "Si"], "positions_A": [[-11.029, 16.721, 18.56], [-9.303, 19.534, 18.598], [-8.777, 17.285, 18.33], [-6.003, 20.049, 17.948], [-8.136, 20.468, 17.102], [-6.779, 17.95, 17.473], [-5.557, 11.043, 17.967], [-4.014, 13.749, 17.968], [-3.366, 11.605, 17.385], [-0.583, 14.309, 17.401], [-2.777, 14.934, 16.884], [-1.09, 12.061, 17.112], [-5.364, 16.568, 17.747], [-4.003, 19.289, 18.77], [-3.578, 17.235, 16.45], [-0.802, 20.19, 16.65], [-2.544, 20.658, 18.515], [-1.328, 17.879, 16.712], [-0.068, 5.486, 17.734], [1.584, 8.37, 18.012], [2.11, 6.218, 17.109], [5.16, 8.855, 16.898], [2.099, 9.896, 16.735], [4.456, 6.65, 16.852], [-0.238, 11.07, 18.758], [1.364, 13.952, 18.758], [1.862, 11.785, 18.002], [4.727, 14.453, 17.957], [2.564, 14.899, 17.351], [3.974, 12.432, 17.168], [-9.95, 12.968, 14.744], [-6.284, 12.013, 14.6], [-12.644, 10.174, 14.79], [-8.988, 9.284, 14.72], [-5.407, 8.356, 14.794], [-1.778, 7.369, 14.746], [1.773, 6.482, 14.704], [-8.14, 5.604, 14.748], [-4.515, 4.627, 14.752], [-0.913, 3.74, 14.712], [2.692, 2.854, 14.763], [-0.053, 0.075, 14.766], [-11.075, 8.65, 13.958], [-7.505, 7.69, 13.923], [-8.406, 11.404, 13.894], [-4.808, 10.456, 13.937], [-1.209, 9.536, 13.997], [-3.023, 3.07, 13.902], [0.618, 2.186, 13.953], [-3.908, 6.774, 13.986], [-0.317, 5.855, 13.892], [3.299, 4.937, 13.907], [-9.35, 15.095, 13.982], [-12.05, 12.319, 13.956], [-10.535, 10.785, 13.241], [-6.904, 9.797, 13.258], [-7.818, 13.56, 13.267], [-9.587, 7.059, 13.242], [-6.005, 6.134, 13.266], [-2.419, 5.202, 13.267], [1.205, 4.3, 13.254], [-3.301, 8.891, 13.27], [0.289, 7.97, 13.249], [-1.491, 1.532, 13.261], [-14.123, 11.662, 13.252], [-11.428, 14.423, 13.244], [-9.312, 15.043, 11.673], [-11.114, 8.596, 11.673], [-12.016, 12.28, 11.673], [-8.411, 11.359, 11.673], [-4.806, 10.438, 11.673], [-1.202, 9.517, 11.673], [-3.004, 3.07, 11.673], [-7.51, 7.675, 11.673], [-3.905, 6.754, 11.673], [-0.3, 5.833, 11.673], [3.304, 4.912, 11.673], [0.601, 2.149, 11.673], [-10.514, 10.745, 10.872], [-6.909, 9.824, 10.872], [-7.81, 13.508, 10.872], [-9.612, 7.061, 10.872], [-6.008, 6.14, 10.872], [-2.403, 5.219, 10.872], [1.202, 4.298, 10.872], [-3.304, 8.903, 10.872], [0.3, 7.982, 10.872], [-1.502, 1.535, 10.872], [-14.118, 11.666, 10.872], [-11.415, 14.429, 10.872], [-9.913, 12.894, 10.112], [-6.308, 11.973, 10.112], [-12.616, 10.131, 10.112], [-9.012, 9.21, 10.112], [-5.407, 8.289, 10.112], [-1.802, 7.368, 10.112], [1.802, 6.447, 10.112], [-8.11, 5.526, 10.112], [-4.506, 4.605, 10.112], [-0.901, 3.684, 10.112], [2.704, 2.763, 10.112], [0.0, 0.0, 10.112], [-14.118, 11.666, 8.526], [-10.514, 10.745, 8.526], [-11.415, 14.429, 8.526], [-7.81, 13.508, 8.526], [-9.612, 7.061, 8.526], [-6.008, 6.14, 8.526], [-2.403, 5.219, 8.526], [-6.909, 9.824, 8.526], [-3.304, 8.903, 8.526], [0.3, 7.982, 8.526], [-1.502, 1.535, 8.526], [1.202, 4.298, 8.526], [-9.913, 12.894, 7.814], [-6.308, 11.973, 7.814], [-12.616, 10.131, 7.814], [-9.012, 9.21, 7.814], [-5.407, 8.289, 7.814], [-1.802, 7.368, 7.814], [1.802, 6.447, 7.814], [-8.11, 5.526, 7.814], [-4.506, 4.605, 7.814], [-0.901, 3.684, 7.814], [2.704, 2.763, 7.814], [0.0, 0.0, 7.814], [-9.312, 15.043, 7.111], [-11.114, 8.596, 7.111], [-12.016, 12.28, 7.111], [-8.411, 11.359, 7.111], [-4.806, 10.438, 7.111], [-1.202, 9.517, 7.111], [-3.004, 3.07, 7.111], [-7.51, 7.675, 7.111], [-3.905, 6.754, 7.111], [-0.3, 5.833, 7.111], [3.304, 4.912, 7.111], [0.601, 2.149, 7.111]]}}, {"contact_thickness": "12 planes", "contact_strains": [0.0198, -0.0243], "area_A2": 149.4, "weight": 0.5, "values": {"electron_barrier_eV": 0.75, "hole_barrier_eV": 1.487, "work_function_of_slab_underside_eV": 4.675, "vacuum_level_change_on_adding_sheet_eV": 0.249, "rigid_work_of_separation_J_per_m2": 1.511, "spacing_between_outer_planes_A": 2.444}, "largest_force_eV_per_A": 0.027, "structure_from_learned_potential": {"cell_A": [[5.407, 5.526, 0.0], [-16.221, 11.052, 0.0], [0.0, 0.0, 28.866]], "symbols": ["S", "S", "Pd", "Pd", "S", "S", "S", "S", "Pd", "Pd", "S", "S", "S", "S", "Pd", "Pd", "S", "S", "S", "S", "Pd", "Pd", "S", "S", "S", "S", "Pd", "Pd", "S", "S", "Si", "Si", "Si", "Si", "Si", "Si", "Si", "Si", "Si", "Si", "Si", "Si", "Ni", "Ni", "Ni", "Ni", "Ni", "Ni", "Ni", "Ni", "Ni", "Ni", "Ni", "Ni", "Si", "Si", "Si", "Si", "Si", "Si", "Si", "Si", "Si", "Si", "Si", "Si", "Si", "Si", "Si", "Si", "Si", "Si", "Si", "Si", "Si", "Si", "Si", "Si", "Ni", "Ni", "Ni", "Ni", "Ni", "Ni", "Ni", "Ni", "Ni", "Ni", "Ni", "Ni", "Si", "Si", "Si", "Si", "Si", "Si", "Si", "Si", "Si", "Si", "Si", "Si", "Si", "Si", "Si", "Si", "Si", "Si", "Si", "Si", "Si", "Si", "Si", "Si", "Ni", "Ni", "Ni", "Ni", "Ni", "Ni", "Ni", "Ni", "Ni", "Ni", "Ni", "Ni", "Si", "Si", "Si", "Si", "Si", "Si", "Si", "Si", "Si", "Si", "Si", "Si", "Si", "Si", "Si", "Si", "Si", "Si", "Si", "Si", "Si", "Si", "Si", "Si", "Ni", "Ni", "Ni", "Ni", "Ni", "Ni", "Ni", "Ni", "Ni", "Ni", "Ni", "Ni", "Si", "Si", "Si", "Si", "Si", "Si", "Si", "Si", "Si", "Si", "Si", "Si"], "positions_A": [[-9.019, 17.229, 21.866], [-7.514, 20.021, 21.863], [-6.977, 17.916, 20.957], [-4.193, 20.666, 21.041], [-6.385, 21.268, 20.608], [-4.871, 18.624, 20.177], [-3.744, 11.809, 21.855], [-2.21, 14.631, 21.669], [-1.589, 12.431, 21.186], [1.185, 15.154, 21.154], [-0.931, 15.646, 20.387], [0.454, 13.129, 20.358], [-3.634, 17.266, 21.147], [-1.985, 20.008, 21.308], [-1.47, 17.877, 20.544], [1.21, 20.625, 20.498], [-1.045, 21.362, 20.037], [0.784, 18.347, 20.245], [1.65, 6.293, 21.554], [3.282, 9.072, 21.318], [3.875, 6.858, 21.106], [6.611, 9.573, 21.021], [4.567, 10.086, 20.023], [6.072, 7.367, 20.595], [1.812, 11.749, 21.078], [3.382, 14.44, 21.526], [3.88, 12.44, 20.295], [6.587, 15.177, 20.381], [4.302, 15.863, 20.38], [6.167, 12.898, 20.009], [-9.931, 12.937, 17.822], [-6.352, 12.025, 17.894], [-12.579, 10.158, 17.803], [-9.033, 9.262, 17.921], [-5.396, 8.27, 17.865], [-1.816, 7.364, 17.861], [1.755, 6.545, 17.855], [-8.106, 5.542, 17.822], [-4.474, 4.613, 17.869], [-0.894, 3.747, 17.825], [2.693, 2.788, 17.831], [-0.008, 0.032, 17.847], [-11.117, 8.574, 16.998], [-7.512, 7.681, 17.078], [-8.442, 11.374, 17.044], [-4.825, 10.421, 17.074], [-1.201, 9.488, 17.002], [-2.961, 3.085, 17.014], [0.578, 2.163, 17.045], [-3.909, 6.729, 16.999], [-0.277, 5.837, 16.965], [3.265, 4.934, 17.079], [-9.293, 15.058, 17.054], [-12.018, 12.288, 17.012], [-10.509, 10.696, 16.336], [-6.926, 9.806, 16.349], [-7.803, 13.473, 16.323], [-9.605, 7.021, 16.34], [-6.014, 6.099, 16.346], [-2.383, 5.206, 16.335], [1.214, 4.26, 16.319], [-3.307, 8.868, 16.34], [0.325, 7.964, 16.339], [-1.494, 1.487, 16.309], [-14.132, 11.668, 16.33], [-11.424, 14.438, 16.354], [-9.312, 15.043, 14.752], [-11.114, 8.596, 14.752], [-12.016, 12.28, 14.752], [-8.411, 11.359, 14.752], [-4.806, 10.438, 14.752], [-1.202, 9.517, 14.752], [-3.004, 3.07, 14.752], [-7.51, 7.675, 14.752], [-3.905, 6.754, 14.752], [-0.3, 5.833, 14.752], [3.304, 4.912, 14.752], [0.601, 2.149, 14.752], [-10.514, 10.745, 13.952], [-6.909, 9.824, 13.952], [-7.81, 13.508, 13.952], [-9.612, 7.061, 13.952], [-6.008, 6.14, 13.952], [-2.403, 5.219, 13.952], [1.202, 4.298, 13.952], [-3.304, 8.903, 13.952], [0.3, 7.982, 13.952], [-1.502, 1.535, 13.952], [-14.118, 11.666, 13.952], [-11.415, 14.429, 13.952], [-9.913, 12.894, 13.192], [-6.308, 11.973, 13.192], [-12.616, 10.131, 13.192], [-9.012, 9.21, 13.192], [-5.407, 8.289, 13.192], [-1.802, 7.368, 13.192], [1.802, 6.447, 13.192], [-8.11, 5.526, 13.192], [-4.506, 4.605, 13.192], [-0.901, 3.684, 13.192], [2.704, 2.763, 13.192], [0.0, 0.0, 13.192], [-14.118, 11.666, 11.631], [-10.514, 10.745, 11.631], [-11.415, 14.429, 11.631], [-7.81, 13.508, 11.631], [-9.612, 7.061, 11.631], [-6.008, 6.14, 11.631], [-2.403, 5.219, 11.631], [-6.909, 9.824, 11.631], [-3.304, 8.903, 11.631], [0.3, 7.982, 11.631], [-1.502, 1.535, 11.631], [1.202, 4.298, 11.631], [-9.913, 12.894, 10.869], [-6.308, 11.973, 10.869], [-12.616, 10.131, 10.869], [-9.012, 9.21, 10.869], [-5.407, 8.289, 10.869], [-1.802, 7.368, 10.869], [1.802, 6.447, 10.869], [-8.11, 5.526, 10.869], [-4.506, 4.605, 10.869], [-0.901, 3.684, 10.869], [2.704, 2.763, 10.869], [0.0, 0.0, 10.869], [-9.312, 15.043, 10.064], [-11.114, 8.596, 10.064], [-12.016, 12.28, 10.064], [-8.411, 11.359, 10.064], [-4.806, 10.438, 10.064], [-1.202, 9.517, 10.064], [-3.004, 3.07, 10.064], [-7.51, 7.675, 10.064], [-3.905, 6.754, 10.064], [-0.3, 5.833, 10.064], [3.304, 4.912, 10.064], [0.601, 2.149, 10.064], [2.704, 2.763, 8.496], [-9.913, 12.894, 8.496], [0.0, 0.0, 8.496], [-12.616, 10.131, 8.496], [-9.012, 9.21, 8.496], [-5.407, 8.289, 8.496], [-1.802, 7.368, 8.496], [-6.308, 11.973, 8.496], [-8.11, 5.526, 8.496], [-4.506, 4.605, 8.496], [-0.901, 3.684, 8.496], [1.802, 6.447, 8.496], [-9.312, 15.043, 7.766], [-11.114, 8.596, 7.766], [-12.016, 12.28, 7.766], [-8.411, 11.359, 7.766], [-4.806, 10.438, 7.766], [-1.202, 9.517, 7.766], [-3.004, 3.07, 7.766], [-7.51, 7.675, 7.766], [-3.905, 6.754, 7.766], [-0.3, 5.833, 7.766], [3.304, 4.912, 7.766], [0.601, 2.149, 7.766], [-14.118, 11.666, 7.0], [-10.514, 10.745, 7.0], [-11.415, 14.429, 7.0], [-7.81, 13.508, 7.0], [-9.612, 7.061, 7.0], [-6.008, 6.14, 7.0], [-2.403, 5.219, 7.0], [-6.909, 9.824, 7.0], [-3.304, 8.903, 7.0], [0.3, 7.982, 7.0], [-1.502, 1.535, 7.0], [1.202, 4.298, 7.0]]}, "structure_after_dft": {"cell_A": [[5.407, 5.526, 0.0], [-16.221, 11.052, 0.0], [0.0, 0.0, 28.866]], "symbols": ["S", "S", "Pd", "Pd", "S", "S", "S", "S", "Pd", "Pd", "S", "S", "S", "S", "Pd", "Pd", "S", "S", "S", "S", "Pd", "Pd", "S", "S", "S", "S", "Pd", "Pd", "S", "S", "Si", "Si", "Si", "Si", "Si", "Si", "Si", "Si", "Si", "Si", "Si", "Si", "Ni", "Ni", "Ni", "Ni", "Ni", "Ni", "Ni", "Ni", "Ni", "Ni", "Ni", "Ni", "Si", "Si", "Si", "Si", "Si", "Si", "Si", "Si", "Si", "Si", "Si", "Si", "Si", "Si", "Si", "Si", "Si", "Si", "Si", "Si", "Si", "Si", "Si", "Si", "Ni", "Ni", "Ni", "Ni", "Ni", "Ni", "Ni", "Ni", "Ni", "Ni", "Ni", "Ni", "Si", "Si", "Si", "Si", "Si", "Si", "Si", "Si", "Si", "Si", "Si", "Si", "Si", "Si", "Si", "Si", "Si", "Si", "Si", "Si", "Si", "Si", "Si", "Si", "Ni", "Ni", "Ni", "Ni", "Ni", "Ni", "Ni", "Ni", "Ni", "Ni", "Ni", "Ni", "Si", "Si", "Si", "Si", "Si", "Si", "Si", "Si", "Si", "Si", "Si", "Si", "Si", "Si", "Si", "Si", "Si", "Si", "Si", "Si", "Si", "Si", "Si", "Si", "Ni", "Ni", "Ni", "Ni", "Ni", "Ni", "Ni", "Ni", "Ni", "Ni", "Ni", "Ni", "Si", "Si", "Si", "Si", "Si", "Si", "Si", "Si", "Si", "Si", "Si", "Si"], "positions_A": [[-8.383, 16.588, 21.827], [-6.772, 19.432, 21.851], [-6.268, 17.285, 21.084], [-3.416, 19.966, 21.043], [-5.581, 20.396, 20.426], [-4.161, 17.942, 20.271], [-2.935, 11.167, 21.681], [-1.226, 13.989, 21.745], [-0.693, 11.736, 21.453], [2.092, 14.497, 21.05], [-0.05, 14.947, 20.276], [1.241, 12.432, 20.509], [-2.801, 16.526, 20.865], [-1.156, 19.411, 21.121], [-0.623, 17.26, 20.246], [2.444, 19.894, 20.021], [-0.614, 20.913, 19.832], [1.724, 17.689, 19.982], [2.672, 5.372, 21.396], [4.079, 8.203, 21.036], [4.72, 6.041, 20.503], [7.506, 8.782, 20.606], [5.321, 9.48, 20.015], [6.983, 6.551, 20.189], [2.743, 11.096, 20.67], [4.155, 13.685, 21.725], [4.53, 12.135, 19.699], [7.378, 14.716, 19.721], [5.582, 15.139, 21.683], [6.773, 12.509, 19.714], [-9.898, 12.896, 17.855], [-6.342, 12.007, 17.831], [-12.635, 10.152, 17.861], [-9.026, 9.264, 17.83], [-5.423, 8.384, 17.868], [-1.854, 7.47, 17.8], [1.822, 6.486, 17.691], [-8.168, 5.602, 17.88], [-4.532, 4.666, 17.87], [-0.848, 3.754, 17.844], [2.703, 2.827, 17.922], [-0.036, 0.08, 17.889], [-11.138, 8.595, 17.01], [-7.499, 7.714, 17.068], [-8.434, 11.381, 17.002], [-4.816, 10.464, 17.02], [-1.236, 9.585, 17.079], [-2.954, 3.137, 17.058], [0.602, 2.164, 17.031], [-3.94, 6.808, 17.052], [-0.319, 5.888, 17.034], [3.299, 4.929, 17.039], [-9.328, 15.065, 17.111], [-12.023, 12.297, 17.095], [-10.534, 10.726, 16.383], [-6.911, 9.828, 16.367], [-7.827, 13.498, 16.369], [-9.606, 7.057, 16.378], [-6.017, 6.153, 16.358], [-2.422, 5.264, 16.36], [1.202, 4.273, 16.384], [-3.323, 8.914, 16.341], [0.299, 8.036, 16.37], [-1.475, 1.528, 16.364], [-14.121, 11.664, 16.38], [-11.418, 14.416, 16.379], [-9.312, 15.043, 14.786], [-11.114, 8.596, 14.786], [-12.016, 12.28, 14.786], [-8.411, 11.359, 14.786], [-4.806, 10.438, 14.786], [-1.202, 9.517, 14.786], [-3.004, 3.07, 14.786], [-7.51, 7.675, 14.786], [-3.905, 6.754, 14.786], [-0.3, 5.833, 14.786], [3.304, 4.912, 14.786], [0.601, 2.149, 14.786], [-10.514, 10.745, 13.985], [-6.909, 9.824, 13.985], [-7.81, 13.508, 13.985], [-9.612, 7.061, 13.985], [-6.008, 6.14, 13.985], [-2.403, 5.219, 13.985], [1.202, 4.298, 13.985], [-3.304, 8.903, 13.985], [0.3, 7.982, 13.985], [-1.502, 1.535, 13.985], [-14.118, 11.666, 13.985], [-11.415, 14.429, 13.985], [-9.913, 12.894, 13.221], [-6.308, 11.973, 13.221], [-12.616, 10.131, 13.221], [-9.012, 9.21, 13.221], [-5.407, 8.289, 13.221], [-1.802, 7.368, 13.221], [1.802, 6.447, 13.221], [-8.11, 5.526, 13.221], [-4.506, 4.605, 13.221], [-0.901, 3.684, 13.221], [2.704, 2.763, 13.221], [0.0, 0.0, 13.221], [-14.118, 11.666, 11.672], [-10.514, 10.745, 11.672], [-11.415, 14.429, 11.672], [-7.81, 13.508, 11.672], [-9.612, 7.061, 11.672], [-6.008, 6.14, 11.672], [-2.403, 5.219, 11.672], [-6.909, 9.824, 11.672], [-3.304, 8.903, 11.672], [0.3, 7.982, 11.672], [-1.502, 1.535, 11.672], [1.202, 4.298, 11.672], [-9.913, 12.894, 10.887], [-6.308, 11.973, 10.887], [-12.616, 10.131, 10.887], [-9.012, 9.21, 10.887], [-5.407, 8.289, 10.887], [-1.802, 7.368, 10.887], [1.802, 6.447, 10.887], [-8.11, 5.526, 10.887], [-4.506, 4.605, 10.887], [-0.901, 3.684, 10.887], [2.704, 2.763, 10.887], [0.0, 0.0, 10.887], [-9.312, 15.043, 10.108], [-11.114, 8.596, 10.108], [-12.016, 12.28, 10.108], [-8.411, 11.359, 10.108], [-4.806, 10.438, 10.108], [-1.202, 9.517, 10.108], [-3.004, 3.07, 10.108], [-7.51, 7.675, 10.108], [-3.905, 6.754, 10.108], [-0.3, 5.833, 10.108], [3.304, 4.912, 10.108], [0.601, 2.149, 10.108], [2.704, 2.763, 8.529], [-9.913, 12.894, 8.529], [0.0, 0.0, 8.529], [-12.616, 10.131, 8.529], [-9.012, 9.21, 8.529], [-5.407, 8.289, 8.529], [-1.802, 7.368, 8.529], [-6.308, 11.973, 8.529], [-8.11, 5.526, 8.529], [-4.506, 4.605, 8.529], [-0.901, 3.684, 8.529], [1.802, 6.447, 8.529], [-9.312, 15.043, 7.824], [-11.114, 8.596, 7.824], [-12.016, 12.28, 7.824], [-8.411, 11.359, 7.824], [-4.806, 10.438, 7.824], [-1.202, 9.517, 7.824], [-3.004, 3.07, 7.824], [-7.51, 7.675, 7.824], [-3.905, 6.754, 7.824], [-0.3, 5.833, 7.824], [3.304, 4.912, 7.824], [0.601, 2.149, 7.824], [-14.118, 11.666, 7.109], [-10.514, 10.745, 7.109], [-11.415, 14.429, 7.109], [-7.81, 13.508, 7.109], [-9.612, 7.061, 7.109], [-6.008, 6.14, 7.109], [-2.403, 5.219, 7.109], [-6.909, 9.824, 7.109], [-3.304, 8.903, 7.109], [0.3, 7.982, 7.109], [-1.502, 1.535, 7.109], [1.202, 4.298, 7.109]]}}], "notes_on_the_results": {"notes": ["in the first cell, the atoms of the sheet's lowest plane lie from 1.98 to 3.78 Å over the contact's top plane, and the barriers are means over places that differ by up to 0.71 eV", "in the second cell, the atoms of the sheet's lowest plane lie from 1.87 to 3.84 Å over the contact's top plane, and the barriers are means over places that differ by up to 0.43 eV", "a bond in the sheet has changed by over 10%, so the barriers only say where the free sheet's edges would lie"]}, "run_times": ["starting structure from the learned potential PET-MAD, 2 runs (138 to 174 atoms): 163 to 169 s each on 16 vCPUs (AMD EPYC, Intel Xeon).", "r²SCAN+rVV10 relaxation in our DFT code, 6 runs (138 to 174 atoms): 518 to 5,563 s each on 60 vCPUs (AMD EPYC).", "r²SCAN+rVV10 single point in our DFT code, 2 runs (138 to 174 atoms): 313 to 321 s each on 60 vCPUs (AMD EPYC, Intel Xeon).", "r²SCAN+rVV10 single points on the whole and its two parts in our DFT code, 2 runs (138 to 174 atoms): 181 to 278 s each on 60 vCPUs (AMD EPYC)."]}